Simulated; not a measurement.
{"formula": "Sc5CBi2Sb", "space_group": "P4/mmm", "property": "Mössbauer parameters", "of": {"nucleus": "121Sb"}, "method": {"name": "r²SCAN", "program": "dft", "known_error": "In our tests its isomer shifts missed 16 measured ones by 0.5 mm/s on average, and its quadrupole couplings missed 83 measured ones of various elements, three of them Sb's, by 10% in the median."}, "notes": ["The parameters are for atoms at rest. Velocities are for the γ ray of 37.13 keV. The coupling is eQVzz, for the ground level's tabulated quadrupole moment Q of −543 mb (Stone, IAEA, INDC(NDS)-0833, 2021).", "The hyperfine field rests on the calculated magnetic order, leaves out its orbital and dipolar parts, and isn't given as a value. At Sb in Pd₂MnSb it was 15% too large (Phys. Rev. C 13, OSTI 7362589).", "The isomer shift is against InSb, from the density at the nucleus by a straight line that is fitted to the measured shifts of 16 sites. In our tests that line put InSb itself at +0.47 mm/s, and not at zero. How well it ranks similar crystals hasn't been tested.", "Spin–orbit coupling is left out, which can move the gradients at and beside Bi and Sb. In our tests it moved some heavy elements' by next to nothing, and Bi's in Bi₂Se₃ by over half.", "The gradients are those of the magnetic state, whose order, uneven filling of the orbitals or slight distortion can give a site a gradient or an asymmetry that the structure's symmetry forbids."], "caution": "The crystal's structure or ground state is in some doubt; see the notes after the results.", "structure": {"cell": {"a": 4.42, "c": 10.502}, "sites": [["Sc", "1a", 0, 0, 0], ["Sc", "2e", 0, 0.5, 0.5], ["Sc", "2h", 0.5, 0.5, 0.2776], ["C", "1d", 0.5, 0.5, 0.5], ["Bi", "2g", 0, 0, 0.2875], ["Sb", "1c", 0.5, 0.5, 0]], "relaxed_in": "r²SCAN", "starting_structure": "a calculated one from the Alexandria database"}, "values": {"sites": {"Sb": {"isomer_shift_mm_per_s": 1.36, "quadrupole_coupling_mm_per_s": 4.52, "Vzz_1e21_V_per_m2": -10.3, "asymmetry": 0, "Vzz_axis": "along c (towards a neighbouring Sc)", "contact_hyperfine_field_T": null}}}, "ground_state": {"method": "r²SCAN", "program": "dft", "energy_above_hull_meV_per_atom": 26, "magnetic_order": "ferromagnetic", "kind_of_order_is_decided_in_this_method": false}, "notes_on_the_results": {"notes": ["At Sb the calculation gives a contact hyperfine field of −5.9 T, counted as positive along the crystal's net spin moment.", "By Löwdin's projections, Sb's valence shell holds 1.65 s and 4.20 p electrons, of which the p orbital along the axis of Vzz holds 1.44 electrons, and the two across it 1.38 each on average. These counts move charge from anions to cations, so they compare only between sites with like neighbours, and to about 0.03 electron. In our tests an imbalance of under 0.2 electron followed the gradient poorly. In a few test crystals an s electron was worth about −19 mm/s of shift, and a p electron +1.", "The remaining notes are on the crystal's structure and ground state.", "The magnetic order is undecided, since the lowest states are too close to rank with confidence. DFT often gives a metal weak moments that the real one lacks, so this one's may not be real."]}, "run_times": {"this_property": ["r²SCAN single point with electric field gradients, 2 runs (9 atoms, spin-polarised): 23 s (968 k-points) and 66 s (1,960 k-points) on 16 vCPUs (AMD EPYC).", "r²SCAN single point (9 atoms, 432 k-points, spin-polarised): 2.3 min on 4 vCPUs (AMD EPYC).", "Together these used 33 vCPU-minutes."]}}